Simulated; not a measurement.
{"series": "Core levels of the products of the adsorption of compounds of Ge on bare Cu(111)", "what_changes": "the ligands", "about": "These values are gathered from the members' own records, and the series may have further members that aren't given here. A pair of members is compared in the methods that have both. The methods disagree on it if two put it in opposite orders, each by more than any stated margin, and it's otherwise too close to tell if one is within that margin. Signs are counted likewise. A percentage is null where the mean size is within the margin. Agreement between methods doesn't show that they're right.", "quantities": [{"quantity": "Ge 3d5/2 binding energy from the Fermi level, in eV", "methods_and_checks": ["Plane-wave PAW DFT in VASP 6.6.1, as the difference of total energies with and without a core hole, corrected on a surface for the hole's periodic images. Each functional takes the same structure, which r²SCAN+rVV10 in our DFT code relaxed, mostly from a learned potential's proposal. Each element's binding energies are tied to one measured line, so the functionals' agreement on their size shows little, and it's their changes between members that test them. The runs have a frozen core, and on our test molecules r²SCAN's 2p shifts of Al, Si, P and S were on average 6 to 7% larger than all-electron PySCF's, by up to 0.6 eV, and some metals' were off by as large a share or more. A small shift whose initial- and final-state parts nearly cancel can be off by a larger one. A member with unlike atoms of an element gives the sort that its note names. Unless the quantity names an element, that atom can be of another element from one member to the next, as the one that binds comes first. Outside metals each face has its own zero, its vacuum level, so a change of binding energy between faces includes that of their potentials, and spectra wouldn't show it as it stands. Members can differ in their site and coverage, and their own records have the known errors."], "members": [{"member": "GeH4", "note": "3d5/2 of Ge in GeH3, bonded to 3 H, and to 3 Cu of the surface; its sort is unchecked against measurements", "r²SCAN": 29.29, "RPBE": 29.39, "PBEsol": 29.34}, {"member": "GeF4", "note": "3d5/2 of Ge in F3Ge, bonded to 3 F, and to Cu of the surface; its sort is unchecked against measurements", "r²SCAN": 30.46, "RPBE": 30.48, "PBEsol": 30.39}, {"member": "GeBr4", "note": "3d5/2 of Ge in Br2Ge, bonded to 2 Br, and to 3 Cu of the surface; its sort is unchecked against measurements", "r²SCAN": 29.53, "RPBE": 29.66, "PBEsol": 29.66}, {"member": "GeI4", "note": "3d5/2 of Ge, bonded to 3 Cu of the surface; its sort is unchecked against measurements", "r²SCAN": 28.72, "RPBE": 28.92, "PBEsol": 28.95}, {"member": "Ge(OMe)4", "note": "3d5/2 of Ge in C3H9GeO3, bonded to 3 O, and to Cu of the surface; its sort is unchecked against measurements", "r²SCAN": 30.2, "RPBE": 30.26, "PBEsol": 30.17}], "agreement": {"margin": 0.1, "all methods": {"on_each_member's_sign": {"agree": 5, "disagree": 0}, "on_each_pair's_order": {"agree": 10, "disagree": 0}}, "RPBE against r²SCAN": {"on_each_member's_sign": {"agree": 5, "disagree": 0}, "on_each_pair's_order": {"agree": 10, "disagree": 0}, "mean_difference": 0.102, "mean_absolute_difference_as_percent_of_the_mean_size": 0.3, "mean_absolute_difference_in_changes_between_members_as_percent_of_their_mean_size": 9.8}, "PBEsol against r²SCAN": {"on_each_member's_sign": {"agree": 5, "disagree": 0}, "on_each_pair's_order": {"agree": 10, "disagree": 0}, "mean_difference": 0.062, "mean_absolute_difference_as_percent_of_the_mean_size": 0.3, "mean_absolute_difference_in_changes_between_members_as_percent_of_their_mean_size": 17.3}}}, {"quantity": "shift of the named atom's line from the free molecule's, in eV", "methods_and_checks": ["Plane-wave PAW DFT in VASP 6.6.1, as the difference of total energies with and without a core hole, corrected on a surface for the hole's periodic images. Each functional takes the same structure, which r²SCAN+rVV10 in our DFT code relaxed, mostly from a learned potential's proposal. Each element's binding energies are tied to one measured line, so the functionals' agreement on their size shows little, and it's their changes between members that test them. The runs have a frozen core, and on our test molecules r²SCAN's 2p shifts of Al, Si, P and S were on average 6 to 7% larger than all-electron PySCF's, by up to 0.6 eV, and some metals' were off by as large a share or more. A small shift whose initial- and final-state parts nearly cancel can be off by a larger one. A member with unlike atoms of an element gives the sort that its note names. Unless the quantity names an element, that atom can be of another element from one member to the next, as the one that binds comes first. Outside metals each face has its own zero, its vacuum level, so a change of binding energy between faces includes that of their potentials, and spectra wouldn't show it as it stands. Members can differ in their site and coverage, and their own records have the known errors."], "members": [{"member": "GeH4", "note": "3d5/2 of Ge in GeH3, bonded to 3 H, and to 3 Cu of the surface; counted from free GeH4's Ge bonded to 4 H; its sort is unchecked against measurements", "r²SCAN": -2.71, "RPBE": -2.85, "PBEsol": -2.59}, {"member": "GeF4", "note": "3d5/2 of Ge in F3Ge, bonded to 3 F, and to Cu of the surface; counted from free GeF4's Ge bonded to 4 F; its sort is unchecked against measurements", "r²SCAN": -5.76, "RPBE": -5.72, "PBEsol": -5.59}, {"member": "GeBr4", "note": "3d5/2 of Ge in Br2Ge, bonded to 2 Br, and to 3 Cu of the surface; counted from free GeBr4's Ge bonded to 4 Br; its sort is unchecked against measurements", "r²SCAN": -4.46, "RPBE": -4.35, "PBEsol": -4.11}, {"member": "GeI4", "note": "3d5/2 of Ge, bonded to 3 Cu of the surface; counted from free GeI4's Ge bonded to 4 I; its sort is unchecked against measurements", "r²SCAN": -4.46, "RPBE": -4.31, "PBEsol": -4.06}, {"member": "Ge(OMe)4", "note": "3d5/2 of Ge in C3H9GeO3, bonded to 3 O, and to Cu of the surface; counted from free Ge(OMe)4's Ge bonded to 4 O; its sort is unchecked against measurements", "r²SCAN": -2.32, "RPBE": -2.39, "PBEsol": -2.21}], "agreement": {"margin": 0.1, "all methods": {"on_each_member's_sign": {"agree": 5, "disagree": 0}, "on_each_pair's_order": {"agree": 9, "disagree": 0, "too_close_to_tell": 1}}, "RPBE against r²SCAN": {"on_each_member's_sign": {"agree": 5, "disagree": 0}, "on_each_pair's_order": {"agree": 9, "disagree": 0, "too_close_to_tell": 1}, "mean_difference": 0.018, "mean_absolute_difference_as_percent_of_the_mean_size": 2.6, "mean_absolute_difference_in_changes_between_members_as_percent_of_their_mean_size": 8.8}, "PBEsol against r²SCAN": {"on_each_member's_sign": {"agree": 5, "disagree": 0}, "on_each_pair's_order": {"agree": 9, "disagree": 0, "too_close_to_tell": 1}, "mean_difference": 0.23, "mean_absolute_difference_as_percent_of_the_mean_size": 5.8, "mean_absolute_difference_in_changes_between_members_as_percent_of_their_mean_size": 9.4}}}, {"quantity": "shift from the substrate's own line, of a surface atom that the species has changed, in eV", "methods_and_checks": ["Plane-wave PAW DFT in VASP 6.6.1, as the difference of total energies with and without a core hole, corrected on a surface for the hole's periodic images. Each functional takes the same structure, which r²SCAN+rVV10 in our DFT code relaxed, mostly from a learned potential's proposal. Each element's binding energies are tied to one measured line, so the functionals' agreement on their size shows little, and it's their changes between members that test them. The runs have a frozen core, and on our test molecules r²SCAN's 2p shifts of Al, Si, P and S were on average 6 to 7% larger than all-electron PySCF's, by up to 0.6 eV, and some metals' were off by as large a share or more. A small shift whose initial- and final-state parts nearly cancel can be off by a larger one. A member with unlike atoms of an element gives the sort that its note names. Unless the quantity names an element, that atom can be of another element from one member to the next, as the one that binds comes first. Outside metals each face has its own zero, its vacuum level, so a change of binding energy between faces includes that of their potentials, and spectra wouldn't show it as it stands. Members can differ in their site and coverage, and their own records have the known errors."], "members": [{"member": "GeH4", "note": "2p3/2 of surface Cu bonded to 9 Cu, and to Ge of the species; its sort is unchecked against measurements", "r²SCAN": -0.1, "RPBE": -0.09, "PBEsol": -0.1}, {"member": "GeF4", "note": "2p3/2 of surface Cu bonded to 9 Cu, and to F of the species; its sort is unchecked against measurements", "r²SCAN": -0.45, "RPBE": -0.46, "PBEsol": -0.46}, {"member": "GeBr4", "note": "2p3/2 of surface Cu bonded to 9 Cu, and to Ge of the species; its sort is unchecked against measurements", "r²SCAN": 0.32, "RPBE": 0.31, "PBEsol": 0.31}, {"member": "GeI4", "note": "2p3/2 of surface Cu bonded to 9 Cu, and to Ge of the species; its sort is unchecked against measurements", "r²SCAN": 0.17, "RPBE": 0.17, "PBEsol": 0.17}, {"member": "Ge(OMe)4", "note": "2p3/2 of surface Cu bonded to 9 Cu, and to O of the species; its sort is unchecked against measurements", "r²SCAN": -0.35, "RPBE": -0.35, "PBEsol": -0.35}], "agreement": {"margin": 0.1, "all methods": {"on_each_member's_sign": {"agree": 4, "disagree": 0, "too_close_to_tell": 1}, "on_each_pair's_order": {"agree": 9, "disagree": 0, "too_close_to_tell": 1}}, "RPBE against r²SCAN": {"on_each_member's_sign": {"agree": 4, "disagree": 0, "too_close_to_tell": 1}, "on_each_pair's_order": {"agree": 9, "disagree": 0, "too_close_to_tell": 1}, "mean_difference": -0.002, "mean_absolute_difference_as_percent_of_the_mean_size": 2.2, "mean_absolute_difference_in_changes_between_members_as_percent_of_their_mean_size": 2.4}, "PBEsol against r²SCAN": {"on_each_member's_sign": {"agree": 4, "disagree": 0, "too_close_to_tell": 1}, "on_each_pair's_order": {"agree": 9, "disagree": 0, "too_close_to_tell": 1}, "mean_difference": -0.004, "mean_absolute_difference_as_percent_of_the_mean_size": 1.4, "mean_absolute_difference_in_changes_between_members_as_percent_of_their_mean_size": 1.5}}}]}